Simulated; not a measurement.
{"formula": "Li3SmSb2", "space_group": "P-3m1", "property": "point defect", "of": {"defect": "Sm vacancy"}, "method": {"name": "HSE06 supercell at one k-point, with the atoms held where r²SCAN left them after a search in PBEsol, and corrected for its size", "program": "VASP 6.6.1, with our DFT code for the band gap and the permittivities, and pydefect 0.10.1 for the correction", "known_error": "This sort of defect wasn't checked systematically, but donors' levels deeper than 0.1 eV were 0.3 eV from measured ones on average, and anion vacancies' 0.5 eV; those tests had no host whose gap r²SCAN closes."}, "notes": ["Charges from +1 to −3 were calculated, in a supercell of 54 atoms whose images lie 10.7 Å apart. There, at one mean-value k-point, away from Γ, VASP relaxed eleven defect structures with PBEsol, and then, with r²SCAN, the best at each charge that the defect held. A relaxation stops, often at its first step in the second functional, once it is predicted to gain under 4 meV more in the first or 8 meV in the second, and that gain is counted. One that runs out of steps may have up to 50 meV left. The size correction (after Kumagai and Oba) uses a static permittivity of 26 to 29 by axis, from our DFT code's perturbation theory with r²SCAN. That functional gives this crystal next to no gap, so the permittivity is a rough one, from a coarse k-mesh that avoids the points of high symmetry, and with the response to a field in HSE06.", "At a charge of −1 or above, the vacancy's holes can bond the anions around it in many ways. So further starting structures brought those anions together, or moved one towards the empty site. The most promising new structures, if any, were also relaxed in r²SCAN, and count where it finds them clearly lower. A still lower one isn't ruled out.", "The remaining notes are on the crystal's structure and ground state.", "Sm is calculated as trivalent, with its 4f electrons held in the core, so their moment and levels are left out. Its PAW file is pslibrary's, regenerated with an added f projector that was set by agreement with VASP.", "The ground state's values with spin–orbit coupling are our DFT code's without it, plus the changes that VASP finds in r²SCAN, since our DFT code can't add it with our PAW files that hold 4f electrons in the core."], "caution": "Some of these results are doubtful; see the notes after them.", "values": {"stable_charges": [0, -1, -2, -3], "further_charges_may_be_stable": true, "transition_levels": [{"charges": "0/-1", "above_valence_band_eV": 0.0, "below_conduction_band_eV": 0.07, "kind": "shallow acceptor"}, {"charges": "-1/-2", "above_valence_band_eV": 0.02, "below_conduction_band_eV": 0.06, "kind": "shallow acceptor"}, {"charges": "-2/-3", "above_valence_band_eV": 0.04, "below_conduction_band_eV": 0.03, "kind": "shallow acceptor"}]}, "structure": {"cell": {"a": 4.567, "c": 7.279}, "sites": [["Li", "1a", 0, 0, 0], ["Li", "2d", "1/3", "2/3", 0.1463], ["Sm", "1b", 0, 0, 0.5], ["Sb", "2d", "1/3", "2/3", 0.7526]], "relaxed_in": "r²SCAN", "starting_structure": "a calculated one from the Materials Project"}, "ground_state": {"method": "r²SCAN", "program": "our DFT code", "energy_above_hull_meV_per_atom": 0, "magnetic_order_without_4f_moments": "none"}, "notes_on_the_results": {"notes": ["VASP then ran HSE06 on two of the defect's structures and on the perfect cell, with the atoms held. Those are the states that were stable in r²SCAN or might become so, and the hybrid hasn't tested any other charge. The valence-band top is the perfect cell's highest level, moved by r²SCAN's step from its k-point to the true top, and the gap of 0.1 eV is HSE06's by our DFT code. Spin–orbit coupling is left out, and may narrow that gap by up to a few tenths of an eV. The 4f electrons of Sm are held in the core, so any band edge, level or trapping that they would bring is left out.", "As the Fermi level rises through the gap, the defect's charge goes from 0 to −1, then −2, then −3. (0/−1) is shallow: no deeper state of its hole was found, and a hydrogen-like model with a calculated band mass of 0.23 free-electron masses binds it by under 0.01 eV. (−1/−2) is shallow: no deeper state of its hole was found, and a hydrogen-like model with a calculated band mass of 0.23 free-electron masses binds it by roughly 0.018 eV. (−2/−3) is shallow: no deeper state of its hole was found, and a hydrogen-like model with a calculated band mass of 0.23 free-electron masses binds it by roughly 0.04 eV. No positive state was found to be stable in the gap.", "Counting from the valence-band top, the study from r²SCAN's energies, in the same gap, has (0/−1) shallow, under 0.01 eV from the valence-band top by a hydrogen-like model; (−1/−2) shallow, about 0.018 eV from the valence-band top by a hydrogen-like model; (−2/−3) shallow, about 0.04 eV from the valence-band top by a hydrogen-like model.", "At a charge of −3, its 6 nearest Sb (at first 3.21 Å away) move about 0.05 Å outwards, and its 8 nearest Li (at first 3.64 to 3.68 Å away) move by 0.1 to 0.3 Å inwards.", "In HSE06 some of the charge is in a band at a charge of −2, so that state is left out.", "These further numbers aren't settled. A state at a charge of −2 isn't counted, since some of the charge is in a band. If it is counted, then by HSE06's own states, at −2 and −3, (−2/−3) lies 0.03 eV inside the conduction band, and the charge is −2 throughout the gap. The energy of so spread a hole depends on the cell. At its one k-point, the perfect crystal's highest filled level lies 0.35 eV below the valence-band top, and the hole gains up to 0.11 eV by exchange with itself.", "With so narrow a gap in r²SCAN the bands are far from parabolic, so the band mass is rough, and so is a shallow level's depth.", "The study in r²SCAN has these doubts, which the hybrid hasn't tested. With the Fermi level at the conduction-band bottom, Li on Sm's site and a distant vacancy of Li together cost 1.1 eV less, so there this vacancy may turn into such a pair.", "A shallow level's depth isn't the hybrid's own, since the model takes its mass and permittivity from the study in r²SCAN. The level (0/−1) lies so near the conduction-band bottom that the charge −1 may not be stable. The level (−1/−2) lies so near the conduction-band bottom that the charge −2 may not be stable. The level (−2/−3) lies so near the conduction-band bottom that the charge −3 may not be stable.", "In r²SCAN the crystal's bands meet or nearly do, so its step to the valence-band top is rough.", "The remaining notes are on the crystal's structure and ground state.", "The ground state's bands, in r²SCAN, touch or overlap only slightly, and that functional can close a real gap."]}, "run_times": {"this_property": ["Our DFT code, r²SCAN single point, 2 runs (6 atoms): 6 s (100 k-points) and 9 s (320 k-points) on 4 vCPUs (Intel Xeon).", "Our DFT code, HSE06 single point (6 atoms, 144 k-points): 17 s on 16 vCPUs (AMD EPYC).", "Our DFT code, r²SCAN single point with band energies (6 atoms, 196 k-points, bands at 4 k-points): 7 s on 4 vCPUs (Intel Xeon).", "Our DFT code, r²SCAN DFPT permittivity and Born charges with their ground state, stopped by an error (6 atoms, 75 k-points): 41 s on 16 vCPUs (Intel Xeon).", "Our DFT code, HSE06 DFPT permittivity and Born charges with their ground state (6 atoms, 75 k-points): 8.2 min on 16 vCPUs (AMD EPYC).", "Our DFT code, r²SCAN DFPT Γ-point phonons with their ground state (6 atoms, 75 k-points): 5.8 min on 4 vCPUs (Intel Xeon).", "pydefect, finite-size charge corrections, 14 runs: 2 to 3 s each on 4 vCPUs, summing to 32 s.", "Its runs, timed or not, include those on the perfect crystal, and the semilocal search for the defect's structures."]}}